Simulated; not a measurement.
{"formula": "Cu2MgSiS4", "space_group": "Pmn2_1", "property": "relaxed structure and ground state", "method": {"name": "BLYP", "program": "dft", "in_general": "The crystal is relaxed with density functional theory in a plane-wave PAW code, using BLYP, a GGA functional, with spin. DFT starts from a learned potential's guess (PET-MAD or PET-OMat) where that lies near the starting structure, and from the starting structure too where the guess goes far. A few collinear magnetic orders are tried wherever a moment survives, and the relaxation keeps the starting symmetry unless such an order lowers it. All this is at 0 K, for perfectly ordered crystals, without zero-point energy, spin–orbit coupling, a Hubbard U or long-range dispersion forces."}, "structure": {"cell": {"a": 7.7, "b": 6.606, "c": 6.321}, "sites": [["Cu", "4b", 0.2487, 0.1755, 0], ["Mg", "2a", 0, 0.3457, 0.4907], ["Si", "2a", 0, 0.6762, 0.9921], ["S", "2a", 0, 0.3619, 0.8864], ["S", "2a", 0, 0.6894, 0.3374], ["S", "4b", 0.2289, 0.8347, 0.8723]], "relaxed_in": "BLYP", "starting_structure": "a measured one from the Crystallography Open Database", "before_relaxation": {"space_group": "Pmn2_1", "cell": {"a": 7.563, "b": 6.448, "c": 6.179}, "sites": [["Cu", "4b", 0.2474, 0.1775, 0], ["Mg", "2a", 0, 0.3456, 0.4927], ["Si", "2a", 0, 0.6773, 0.9934], ["S", "2a", 0, 0.3632, 0.8857], ["S", "2a", 0, 0.6917, 0.3361], ["S", "4b", 0.2286, 0.8357, 0.8725]]}}, "values": {"volume_Å3_per_atom": 20.1, "density_g_per_cm3": 3.18, "formation_energy_eV_per_atom": -0.773, "band_gap_eV": 1.41, "least_direct_gap_eV": 1.41, "magnetic_order": "none"}, "measured": ["Measured at an unlisted temperature: a = 7.563 Å, b = 6.448 Å and c = 6.179 Å (Liu et al., Journal of Solid State Chemistry, 2013; COD 1562593). The relaxed volume is 6.7% larger. In the measured cell, the relaxed fractional coordinates put every atom within 0.02 Å of its measured place."], "notes_on_the_results": {"notes": ["Relaxed Cu₂MgSiS₄: space group Pmn2_1, 16 atoms in the primitive cell, 20.10 Å³ per atom, 3.18 g/cm³", "Neighbours: Cu has 4 S at 2.36 to 2.40 Å [CuS₄ tetrahedron, angles 105 to 113°]. Mg has 4 S (1 at 2.47, 1 at 2.50 and 2 at 2.52 Å) [MgS₄ tetrahedron]. Si has 4 S (2 at 2.18 and 2 at 2.19 Å) [SiS₄ tetrahedron]. S1 has 1 Si at 2.18 Å, 2 Cu at 2.39 Å and 1 Mg at 2.50 Å. S2 has 1 Si at 2.18 Å, 2 Cu at 2.37 Å and 1 Mg at 2.47 Å. S3 has 1 Si at 2.19 Å, 2 Cu at 2.36 and 2.40 Å and 1 Mg at 2.52 Å. The shortest Cu–Mg distance is 3.71 Å, Cu–Si 3.79 Å, Cu–Cu 3.83 Å and Mg–Si 3.83 Å.", "Formation energy: −0.773 eV per atom, from fcc Cu (space group Fm-3m), hcp Mg (space group P6_3/mmc), Si (space group Fd-3m) and orthorhombic S₈ (space group Fddd).", "Magnetism: no moments survive from a start with parallel spins.", "Band gap (BLYP): 1.41 eV, direct, at Γ."]}, "run_times": {"this_calculation": ["BLYP single point, 2 runs (16 atoms): 14 s (120 k-points) and 32 s (36 k-points, spin-polarised) on 4 vCPUs.", "BLYP relaxation (16 atoms, 36 k-points, 6 steps): 21 s on 4 vCPUs (AMD EPYC).", "BLYP single point with band energies, 2 runs (16 atoms, 36 k-points): 8 s (bands at 4 k-points) and 16 s (bands at 55 k-points) on 4 vCPUs (AMD EPYC).", "Together these used 6.1 vCPU-minutes."]}}